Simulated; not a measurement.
{"formula": "Ba2O(OH)2", "space_group": "C2/m", "property": "Bader charges", "method": {"name": "r²SCAN, with Bader's analysis of the density", "program": "our DFT code", "known_error": "In our tests on over 100 crystals, our DFT code's and VASP's mean charges of an element differed by 0.01 e in the median, and by about 0.3 e at most, in perchlorates, where our DFT code's match a calculation with all the electrons."}, "notes": ["A Bader charge is not an oxidation state: in a salt it's usually smaller, and in an alloy it also counts how the atoms share the space.", "Our own script averages the atoms' charges, and gives any maximum of the density on a bond between two like atoms of a non-metal or metalloid to those atoms.", "The remaining notes are on the crystal's structure and ground state.", "The gap in r²SCAN is typically 20 to 30% too narrow, by our tests."], "values": {"mean_charges_e": {"Ba": 1.56, "O": -1.42, "H": 0.57}, "mean_basin_volumes_Å3": {"Ba": 25.3, "O": 17.6, "H": 2.0}}, "structure": {"cell": {"a": 13.469, "b": 3.735, "c": 4.303, "beta": 97.49}, "sites": [["Ba", "4i", 0.3667, 0, 0.7886], ["O", "2a", 0, 0, 0], ["O", "4i", 0.1669, 0, 0.7055], ["H", "4i", 0.0976, 0, 0.762]], "relaxed_in": "r²SCAN", "starting_structure": "a calculated one from the Alexandria database"}, "ground_state": {"method": "r²SCAN", "program": "our DFT code", "energy_above_hull_meV_per_atom": 19, "magnetic_order": "none"}, "run_times": {"this_property": ["Our DFT code, r²SCAN single point with Bader charges (7 atoms, 405 k-points): 25 s on 4 vCPUs (Intel Xeon)."]}}